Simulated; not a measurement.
{"formula": "Cu8Ga", "space_group": "I4/mmm", "property": "Bader charges", "method": {"name": "r²SCAN, with Bader's analysis of the density", "program": "our DFT code", "known_error": "In our tests on over 100 crystals, our DFT code's and VASP's mean charges of an element differed by 0.01 e in the median, and by about 0.3 e at most, in perchlorates, where our DFT code's match a calculation with all the electrons."}, "notes": ["A Bader charge is not an oxidation state: in a salt it's usually smaller, and in an alloy it also counts how the atoms share the space.", "Our own script averages the atoms' charges, and gives any maximum of the density on a bond between two like atoms of a non-metal or metalloid to those atoms.", "Electrons between the atoms, as in an electride, count as an atom's unless the density has a maximum there."], "values": {"mean_charges_e": {"Cu": -0.03, "Ga": 0.26}, "mean_basin_volumes_Å3": {"Cu": 11.7, "Ga": 12.5}}, "structure": {"cell": {"a": 7.636, "c": 3.628}, "sites": [["Cu", "8h", 0.332, 0.332, 0], ["Cu", "8i", 0.3352, 0, 0], ["Ga", "2a", 0, 0, 0]], "relaxed_in": "r²SCAN", "starting_structure": "a calculated one from the Alexandria database"}, "ground_state": {"method": "r²SCAN", "program": "our DFT code", "energy_above_hull_meV_per_atom": 5, "magnetic_order": "none"}, "run_times": {"this_property": ["Our DFT code, r²SCAN single point with Bader charges (9 atoms, 1,029 k-points): 32 s on 4 vCPUs (AMD EPYC)."]}}